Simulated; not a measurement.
{"formula": "BaSr2MoN4", "space_group": "Pmn2_1", "property": "dielectric response", "method": {"name": "r²SCAN perturbation theory, at 0 K", "program": "dft", "known_error": "In our tests against measurements, in r²SCAN, electronic permittivities over 5, in transition metals' compounds, were typically 16% too high (12 crystals), and static ones under 20 in those compounds were 13% off (10, mostly measured at room temperature)."}, "notes": ["The indices and the reflectance, at normal incidence, hold well below the gap and above the vibrations, and the polarisability is by Clausius and Mossotti's relation. A single permittivity is a mean over directions, and the single index and the reflectance follow from the mean electronic permittivity. The principal indices are listed lowest first, and the birefringence is their spread.", "Tensors have x along a and y in the plane of a and b, and a Born tensor is that of the atom at its site's listed position, with a row for each direction of the field. An element's sites are numbered in the structure's order.", "The listed frequencies are harmonic, at Γ and transverse, with each degenerate set given once. Stability away from Γ wasn't calculated.", "The static permittivity is for a cell that keeps its shape, so it leaves out any part from a piezoelectric strain.", "The remaining notes are on the crystal's structure and ground state.", "The gap in r²SCAN is typically 20 to 30% too narrow, by our tests."], "caution": "Some of these results are doubtful; see the notes after them.", "values": {"static_permittivity": 11.9, "electronic_permittivity": 5.01, "ionic_permittivity": 6.85, "refractive_index": 2.24, "principal_refractive_indices": [2.213, 2.245, 2.259], "birefringence": 0.046, "reflectance_below_the_gap": 0.146, "electronic_polarisability_Å3_per_formula_unit": 22.1, "static_permittivity_tensor": [[12.1, 0, 0], [0, 9.93, 0], [0, 0, 13.6]], "electronic_permittivity_tensor": [[5.1, 0, 0], [0, 4.9, 0], [0, 0, 5.04]], "born_charges_e": [{"site": "Ba", "mean": 2.64, "tensor": [[2.91, 0, 0], [0, 2.3, -0.14], [0, -0.61, 2.72]]}, {"site": "Sr", "mean": 2.39, "tensor": [[2.24, -0.34, -0.03], [0.11, 2.53, 0.02], [0.38, -0.14, 2.4]]}, {"site": "Mo", "mean": 3.24, "tensor": [[3.76, 0, 0], [0, 2.83, -0.26], [0, -0.1, 3.13]]}, {"site": "N1", "mean": -2.5, "tensor": [[-1.53, 0, 0], [0, -3.95, -0.39], [0, -0.7, -2.01]]}, {"site": "N2", "mean": -2.67, "tensor": [[-1.72, 0, 0], [0, -1.63, 0.04], [0, 0.1, -4.66]]}, {"site": "N3", "mean": -2.75, "tensor": [[-3.95, 1.18, -0.82], [0.94, -2.3, 0.35], [-0.99, 0.48, -1.99]]}], "infrared_active_frequencies_cm-1": [67, 82, 94, 108, 110, 119, 122, 123, 143, 151, 155, 162, 182, 187, 196, 209, 237, 251, 259, 333, 369, 379, 395, 401, 410, 426, 437, 481, 637, 647, 665, 686, 707, 847, 847], "permittivity_that_each_adds": [0.0, 0.07, 0.01, 0.01, 0.32, 0.2, 0.17, 0.05, 0.14, 0.84, 0.02, 1.19, 0.85, 0.46, 0.01, 0.5, 0.0, 0.01, 0.07, 0.0, 0.0, 0.12, 0.03, 0.02, 0.02, 0.13, 0.0, 0.06, 0.66, 0.02, 0.48, 0.37, 0.01, 0.0, 0.0], "other_optical_frequencies_cm-1": [57, 67, 110, 134, 164, 264, 289, 405, 483, 700], "highest_polar_longitudinal_frequency_cm-1": 849}, "structure": {"cell": {"a": 8.164, "b": 6.76, "c": 5.87}, "sites": [["Ba", "2a", 0, 0.1466, 0], ["Sr", "4b", 0.2439, 0.3244, 0.4931], ["Mo", "2a", 0, 0.8122, 0.4666], ["N", "2a", 0, 0.0862, 0.5237], ["N", "2a", 0, 0.7944, 0.1519], ["N", "4b", 0.1937, 0.6887, 0.5668]], "relaxed_in": "r²SCAN", "starting_structure": "a calculated one from the Alexandria database"}, "ground_state": {"method": "r²SCAN", "program": "dft", "energy_above_hull_meV_per_atom": 80, "magnetic_order": "none"}, "notes_on_the_results": {"notes": ["The k-mesh may be coarse for the vibrations. It wasn't refined further, since a small error in their forces would change the static permittivity by under 4%.", "Of the 6.85 that the ions add to the mean permittivity, 1.19 comes from the vibration at 162 cm⁻¹ (kinetic energy 38% N, 32% Mo and 22% Sr), 0.85 from that at 182 cm⁻¹ (65% Sr, 13% Mo, 12% N and 10% Ba) and 0.84 from that at 151 cm⁻¹ (62% Sr, 21% Mo and 11% N). The lowest vibration that adds 0.1 or more is at 110 cm⁻¹ (58% Ba, 20% Sr and 15% Mo), and adds 0.32. The polar vibrations' mean frequency, weighted by what each adds and taken over inverse squares, is 183 cm⁻¹. That leaves out those under 110 cm⁻¹, which together add only 0.09.", "The lowest optical vibration's kinetic energy is 61% Ba, 15% N, 13% Sr and 11% Mo, and the highest one's 99% N."]}, "run_times": {"this_property": ["r²SCAN DFPT Γ-point phonons, permittivity and Born charges with their ground state (16 atoms, 48 k-points, further k-points of its own for the field's response): 59 s on 16 vCPUs (Intel Xeon)."]}}